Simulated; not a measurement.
{"formula": "Ca4LaO(BO3)3", "space_group": "Cm", "property": "phonon spectrum", "method": {"name": "harmonic phonons by finite displacements in r²SCAN", "program": "Our DFT code for the forces and phonopy 4.13 for the interpolation, with our own scripts for the force constants and sums", "known_error": "In our tests of r²SCAN, 11 of 136 crystals with a measured structure had an imaginary mode, and in 7 crystals whose lowest mode was at 20i to 73i cm⁻¹, VASP's lay within 9 cm⁻¹ of it."}, "notes": ["The LO–TO splitting is from Born charges and ε∞ found by perturbation theory in our DFT code with r²SCAN.", "The optical frequencies at Γ are without the shift of the longitudinal modes.", "The zone's boundary is listed only where a wave doubles the cell.", "The dispersion's lines are in the reciprocal axes of the conventional cell, and run from Γ up to the wave that doubles the primitive cell. A point with * is interpolated, which is least sure for the lowest branches, and can make a real mode imaginary. At ζ = 0 the longitudinal modes have their shift for that direction. On a superlattice under 10 Å across, a low mode with * can be off by half or more, as one was in our test of HfVGe. Here the interpolation may well make the lowest modes too soft.", "A negative frequency is an imaginary one.", "Wavevectors q are in the reciprocal axes of the conventional cell. After ≡ comes the shortest equivalent one.", "The remaining notes are on the crystal's structure and ground state.", "The gap in r²SCAN is typically 20 to 30% too narrow, by our tests."], "caution": "Some of these results are doubtful; see the notes after them.", "structure": {"cell": {"a": 8.147, "b": 16.047, "c": 3.628, "beta": 101.4}, "sites": [["Ca", "4b", 0, 0.1144, 0], ["Ca", "4b", 0.1287, 0.3186, 0.3381], ["La", "2a", 0.3532, 0, 0.6652], ["B", "2a", 0.7412, 0, 0.3764], ["B", "4b", 0.3128, 0.1958, 0.7578], ["O", "2a", 0.1734, 0, 0.0818], ["O", "2a", 0.5683, 0, 0.279], ["O", "4b", 0.1601, 0.1687, 0.5588], ["O", "4b", 0.322, 0.2707, 0.9453], ["O", "4b", 0.326, 0.4252, 0.4247], ["O", "4b", 0.4554, 0.1485, 0.7631]], "relaxed_in": "r²SCAN", "starting_structure": "a measured one from the Crystallography Open Database"}, "values": {"has_imaginary_modes": true, "most_imaginary_frequency_cm-1": -38, "most_imaginary_at": "q = (1/3, 1, 0)", "highest_frequency_cm-1": 1354, "optical_frequencies_at_gamma_cm-1": [23, 98, 100, 109, 118, 130, 136, 147, 163, 176, 196, 203, 222, 226, 237, 238, 243, 247, 264, 265, 271, 282, 287, 289, 292, 293, 307, 308, 325, 326, 346, 385, 446, 586, 592, 594, 603, 609, 624, 736, 751, 752, 931, 932, 939, 1218, 1248, 1251, 1279, 1294, 1342], "highest_longitudinal_frequency_at_gamma_cm-1": 1354, "frequencies_at_zone_boundary_cm-1": {"q = (1/2, 1/2, 0)": [26, 61, 74, 85, 90, 97, 115, 126, 128, 132, 146, 161, 173, 184, 194, 215, 222, 236, 238, 243, 257, 259, 260, 267, 276, 283, 291, 294, 303, 307, 325, 342, 347, 381, 401, 480, 585, 591, 598, 606, 613, 624, 736, 751, 752, 931, 931, 940, 1235, 1246, 1253, 1309, 1339, 1353], "q = (1, 0, 0) ≡ (0, 1, 0)": [36, 57, 60, 71, 78, 110, 111, 124, 130, 143, 145, 151, 183, 191, 205, 216, 221, 239, 241, 254, 259, 262, 262, 266, 280, 283, 292, 294, 300, 303, 305, 338, 345, 389, 426, 449, 585, 595, 596, 606, 606, 626, 736, 752, 753, 930, 932, 939, 1236, 1245, 1253, 1301, 1337, 1354], "q = (1/2, 1/2, 1/2)": [45, 82, 91, 120, 121, 132, 151, 153, 163, 172, 188, 191, 198, 208, 216, 229, 240, 243, 247, 257, 260, 262, 264, 278, 285, 292, 297, 303, 307, 310, 317, 326, 336, 386, 397, 480, 584, 592, 595, 599, 604, 610, 766, 771, 772, 927, 928, 932, 1215, 1239, 1242, 1258, 1268, 1270], "q = (0, 0, 1/2)": [46, 72, 96, 117, 123, 143, 143, 169, 176, 182, 186, 189, 191, 202, 208, 225, 229, 241, 249, 255, 265, 266, 272, 273, 280, 283, 292, 306, 307, 311, 324, 330, 339, 381, 401, 481, 582, 589, 595, 604, 604, 608, 767, 771, 772, 927, 928, 932, 1216, 1235, 1244, 1259, 1264, 1273], "q = (1, 0, 1/2) ≡ (0, 1, 1/2)": [58, 81, 96, 121, 129, 133, 134, 158, 160, 171, 183, 185, 199, 208, 208, 230, 238, 238, 249, 260, 265, 267, 276, 282, 283, 286, 294, 301, 306, 310, 314, 329, 338, 393, 394, 477, 582, 591, 596, 600, 606, 610, 766, 771, 772, 927, 927, 933, 1216, 1232, 1246, 1255, 1267, 1275]}, "dispersion_cm-1": {"(ζ, 0, 0)": {"ζ = 0": [0, 0, 0, 23, 99, 100, 111, 118, 132, 136, 148, 163, 181, 196, 203, 222, 226, 238, 241, 243, 251, 265, 265, 271, 283, 289, 292, 293, 293, 308, 325, 325, 345, 385, 392, 492, 586, 592, 594, 604, 609, 626, 736, 751, 753, 931, 932, 939, 1240, 1248, 1279, 1294, 1337, 1342], "ζ = 1/2*": [-28, 62, 73, 89, 91, 99, 116, 123, 129, 135, 145, 152, 178, 182, 203, 215, 225, 227, 238, 243, 253, 260, 262, 267, 276, 282, 294, 294, 304, 311, 323, 337, 347, 385, 398, 480, 585, 592, 596, 606, 614, 624, 736, 751, 752, 931, 931, 940, 1237, 1246, 1253, 1308, 1338, 1353], "ζ = 2/3": [-38, 65, 73, 84, 87, 101, 121, 127, 130, 141, 145, 152, 176, 186, 202, 219, 225, 226, 238, 242, 254, 260, 263, 265, 276, 283, 293, 295, 299, 311, 322, 336, 346, 385, 410, 470, 586, 590, 595, 607, 613, 624, 736, 751, 752, 931, 932, 940, 1236, 1244, 1250, 1306, 1345, 1350], "ζ = 1": [36, 57, 60, 71, 78, 110, 111, 124, 130, 143, 145, 151, 183, 191, 205, 216, 221, 239, 241, 254, 259, 262, 262, 266, 280, 283, 292, 294, 300, 303, 305, 338, 345, 389, 426, 449, 585, 595, 596, 606, 606, 626, 736, 752, 753, 930, 932, 939, 1236, 1245, 1253, 1301, 1337, 1354]}, "(0, ζ, 0)": {"ζ = 0": [0, 0, 0, 23, 98, 106, 109, 130, 134, 140, 147, 164, 176, 197, 208, 226, 237, 238, 239, 247, 250, 264, 265, 279, 282, 287, 289, 293, 297, 307, 314, 326, 345, 370, 437, 446, 589, 592, 594, 603, 610, 624, 736, 752, 752, 931, 932, 939, 1218, 1251, 1276, 1294, 1334, 1354], "ζ = 1/2*": [30, 41, 42, 69, 80, 91, 113, 124, 133, 137, 155, 159, 181, 196, 203, 225, 229, 238, 242, 246, 256, 259, 267, 272, 281, 286, 290, 292, 298, 304, 309, 336, 345, 378, 432, 448, 587, 591, 598, 604, 609, 624, 736, 752, 753, 930, 932, 939, 1225, 1250, 1264, 1299, 1335, 1354], "ζ = 1": [36, 57, 60, 71, 78, 110, 111, 124, 130, 143, 145, 151, 183, 191, 205, 216, 221, 239, 241, 254, 259, 262, 262, 266, 280, 283, 292, 294, 300, 303, 305, 338, 345, 389, 426, 449, 585, 595, 596, 606, 606, 626, 736, 752, 753, 930, 932, 939, 1236, 1245, 1253, 1301, 1337, 1354]}, "(0, 0, ζ)": {"ζ = 0": [0, 0, 0, 23, 100, 101, 111, 118, 130, 136, 148, 163, 183, 196, 203, 222, 226, 238, 243, 247, 253, 265, 271, 281, 286, 288, 289, 292, 299, 308, 314, 325, 331, 385, 442, 463, 586, 592, 594, 605, 609, 624, 740, 751, 771, 931, 932, 939, 1219, 1248, 1274, 1279, 1298, 1342], "ζ = 1/6*": [-9, 44, 53, 97, 102, 113, 127, 131, 136, 157, 161, 168, 193, 199, 213, 220, 223, 232, 235, 246, 250, 259, 272, 277, 282, 286, 293, 299, 304, 312, 316, 319, 340, 385, 434, 464, 586, 591, 592, 605, 609, 620, 747, 757, 771, 929, 930, 937, 1218, 1248, 1264, 1268, 1291, 1325], "ζ = 1/4*": [16, 63, 66, 108, 110, 126, 134, 146, 157, 163, 176, 182, 201, 206, 207, 222, 227, 232, 234, 244, 251, 257, 267, 272, 279, 291, 294, 302, 302, 310, 320, 323, 345, 385, 424, 468, 584, 591, 592, 604, 607, 616, 753, 762, 772, 928, 929, 935, 1217, 1248, 1255, 1259, 1285, 1307], "ζ = 1/2": [46, 72, 96, 117, 123, 143, 143, 169, 176, 182, 186, 189, 191, 202, 208, 225, 229, 241, 249, 255, 265, 266, 272, 273, 280, 283, 292, 306, 307, 311, 324, 330, 339, 381, 401, 481, 582, 589, 595, 604, 604, 608, 767, 771, 772, 927, 928, 932, 1216, 1235, 1244, 1259, 1264, 1273]}}, "density_of_states": {"bin_width_cm-1": 100, "percent_of_modes": [7, 18, 27, 12, 4, 6, 5, 6, 0, 6, 0, 0, 9, 2], "percent_imaginary": 0.2}, "mean_frequency_cm-1": null, "zero_point_energy_meV_per_atom": null, "vibrational_entropy_J_per_K_mol_atoms": null, "isochoric_heat_capacity_J_per_K_mol_atoms": null}, "ground_state": {"method": "r²SCAN", "program": "our DFT code", "energy_above_hull_meV_per_atom": 1, "magnetic_order": "none"}, "notes_on_the_results": {"notes": ["The force constants are from frozen waves at 6 distinct wavevectors, on a superlattice that is at least 7 Å across. One more wave was calculated, where the interpolation was imaginary.", "There are imaginary modes at 1 of the 7 wavevectors that were calculated. The lowest calculated mode is 38i cm⁻¹ at q = (1/3, 1, 0). It has 47% of its kinetic energy on O, 31% on Ca and 18% on La. O moves furthest. So the crystal would distort at 0 K, unless zero-point motion prevents it. Heat can make such a structure stable, which harmonic phonons can't show.", "The sums over the modes don't count as values, since they need every mode to be real. With every imaginary mode, which is 0.2% of all, taken as a real one of the same size, the sums over the zone give a mean frequency of 455 cm⁻¹, a zero-point energy of 84.6 meV per atom, and at 298 K an entropy of 18.8 and a heat capacity of 17.3 J/(K·mol of atoms). The lowest gap in the spectrum runs from 349 to 370 cm⁻¹."]}, "run_times": {"this_property": ["Our DFT code, r²SCAN single point, 60 runs (18 atoms): from 17 s (48 k-points) to 32 s (63 k-points) on 4 vCPUs (AMD EPYC), summing to 23 min.", "Our DFT code, r²SCAN single point, 253 runs: from 10 s (36 atoms, 24 k-points) to 46 s (54 atoms, 21 k-points) on 16 vCPUs, summing to 72 min.", "Our DFT code, r²SCAN DFPT permittivity and Born charges with their ground state (18 atoms, 48 k-points, further k-points of its own for the field's response): 12 s on 16 vCPUs (AMD EPYC).", "phonopy, phonon spectrum and thermal properties from given force constants (18 atoms): 9 s on 4 vCPUs (AMD EPYC).", "phonopy, phonon density of states from given force constants (18 atoms): 7 s on 4 vCPUs (Intel Xeon).", "phonopy, phonon dispersion from given force constants (18 atoms): 2 s on 4 vCPUs (AMD EPYC).", "Together these used 21 vCPU-hours."]}}